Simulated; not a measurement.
{"formula": "CdP2", "space_group": "P2_1/c", "property": "Bader charges", "method": {"name": "r²SCAN, with Bader's analysis of the density", "program": "our DFT code", "known_error": "In our tests on over 100 crystals, our DFT code's and VASP's mean charges of an element differed by 0.01 e in the median, and by about 0.3 e at most, in perchlorates, where our DFT code's match a calculation with all the electrons."}, "notes": ["A Bader charge is not an oxidation state: in a salt it's usually smaller, and in an alloy it also counts how the atoms share the space.", "Our own script averages the atoms' charges, and gives any maximum of the density on a bond between two like atoms of a non-metal or metalloid to those atoms."], "structure": {"cell": {"a": 9.502, "b": 7.631, "c": 7.954, "beta": 102.09}, "sites": [["Cd", "4e", 0.0749, 0.244, 0.3922], ["Cd", "4e", 0.3971, 0.5945, 0.2268], ["P", "4e", 0.0956, 0.7427, 0.8998], ["P", "4e", 0.2342, 0.5245, 0.4498], ["P", "4e", 0.244, 0.5213, 0.9183], ["P", "4e", 0.3635, 0.5672, 0.712]], "relaxed_in": "r²SCAN", "starting_structure": "a guess, made by putting other elements into another crystal's structure, and relaxing or resizing it with learned potentials"}, "values": {"mean_charges_e": {"Cd": 0.65, "P": -0.32}, "mean_basin_volumes_Å3": {"Cd": 22.8, "P": 23.8}}, "ground_state": {"method": "r²SCAN", "program": "our DFT code", "energy_above_hull_meV_per_atom": 10, "magnetic_order": "none"}, "notes_on_the_results": {"notes": ["The remaining notes are on the crystal's structure and ground state.", "The crystal lies 10 meV per atom above another structure of this formula, one from the Materials Project in space group P4_12_12.", "At its size, the gap in r²SCAN is typically 20 to 40% too narrow, by our tests, and can be under half the real one."]}, "run_times": {"this_property": ["Our DFT code, r²SCAN single point with Bader charges (24 atoms, 72 k-points): 22 s on 16 vCPUs (AMD EPYC)."]}}